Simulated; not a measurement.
{"film": "amorphous In–Ga–Zn oxide (In:Ga:Zn = 4:2:3)", "defect": "one added H", "method": "Plane-wave PAW DFT in VASP 6.6.1, with the potentials In_d, Ga_d_GW, Zn, O and H, at 450 eV, in a periodic amorphous cell of about 72 metal atoms, made self-consistent at the one k-point (¼, ¼, ¼). Each run begins with a rough one in PBEsol, which in a charged cell gives a BRMIX warning, as it starts from neutral atoms. Every run is a single point at a structure that r²SCAN relaxed in our DFT code, in a cell that a learned potential had quenched. A defect's structure is a minimum from a search about one site. It needn't be the lowest there, nor its charge the stable one. The cell has one defect for about 100 O, and a uniform background cancels any charge. Its O are matched to the perfect film's by the least movement, which also names any vacant site, and a distance from the defect is from the nearest of that site and its H. r²SCAN and LAK are meta-GGAs, and HSE06 is a screened hybrid. A quadrupole coupling, as NMR sees it, is C_Q = eQV_zz/h, where V_zz is the largest principal value in size of the electric field gradient at the nucleus, with the atoms at rest and no spin. η is that tensor's asymmetry, from 0 to 1, and near 1 the sign of C_Q means little. Q is 2.85783 for ²H, −25.58 for ¹⁷O, 772 for ¹¹⁵In, 107 for ⁷¹Ga and 122 for ⁶⁷Zn, in mb (Pyykkö, Mol. Phys. 116, 1328, 2018), the last good to 8%. The cores are frozen, so their polarisation is left out. The atoms described are any H, any hydroxyl's O, the nearest metal to any H on metal and, where electrons are trapped, the nearby metal or pair of metals whose spheres gain most s electrons in r²SCAN. Beside an H, those must also match the metals that hold the electrons in our DFT code. If that leaves no O or no metal, the most changed one is added, which is that within 4 Å whose 1s level the defect moves most, up or down. In, Ga and Zn count as bonded to O within 2.65, 2.35 and 2.5 Å, and to H within 2.45, 2.2 and 2.25, and H to O within 1.3.", "film's_making": "The film is modelled by 6 cubic, periodic and stoichiometric cells of 168 atoms, with no surface and no hydrogen of their own. A learned potential cooled each from a melt, at 10 K/ps from 1,900 to 700 K, at no pressure. 2 more of this film's cells were dropped for beginning to crystallise. r²SCAN relaxed the cells to zero pressure, though a cube keeps a shear stress of about 1 GPa, and aged them: it put a vacancy (neutral, and +2) or a proton at each O, or a hydride beside each metal atom, relaxed, undid that and relaxed again, and kept any form that was over 0.04 eV lower with no O–O or metal–metal bond. A wider search can still find lower ones. A sputtered or ALD film isn't made so, and its structure may differ.", "known_errors": "Against PySCF's r²SCAN with all electrons in 11 small molecules, the gradients at In, Ga and Zn were on average 10 to 12% too small with the usual potentials, and 2 to 4% with semicore ones, which free the next s and p shells. With either they were about 4% too small at O, and 3% too large at H. In four cells of amorphous InGaZnO₄, semicore potentials raised In's by 10%, Ga's by 9% and Zn's by 4%. No value here is corrected for that. In five defects' cells with the usual potentials, a cutoff of 600 eV or four k-points moved an element's in r²SCAN by under 1% on average. No larger cell was tried, and no second code has repeated a film.", "lab_check": "Against seven measured couplings of Zn, Ga and O in crystalline oxides and hydroxides, r²SCAN's median miss was 20%, which misses our bar of 15%, LAK's 20% and HSE06's 18%. r²SCAN's were 20 to 26% too small at three Ga, 43% at the one Zn, and up to 17% too large at three O. With semicore potentials, which we tried afterwards, its median miss was 18%. We found none at In or H, or in a film.", "series": "Quadrupole couplings: added H atoms in amorphous In–Ga–Zn oxide (In:Ga:Zn = 4:2:3)", "cell": {"name": "cell 4, site 127", "atoms_with_no_defect": "In32 Ga16 Zn24 O96", "side_Å": 12.96, "film's_density_g/cm³": 6.04}, "charge": "+1", "hydrogen_is": "a hydroxyl", "atoms_within_4_Å_of_the_defect_or_described_below,_by_their_numbers_in_this_cell,_xyz_in_Å": "H 168: 0.00 0.00 0.00; O 104: -0.61 0.76 0.12; O 162: 0.77 -1.65 -0.96; O 127: 0.95 -0.60 1.94; Zn 66: -1.03 0.06 2.01; Zn 52: 0.77 2.24 0.25; Zn 59: 1.72 -0.06 -1.73; O 155: 2.30 1.00 -0.14; In 2: -1.75 0.37 -1.79; O 133: 0.13 0.91 -2.56; O 145: -2.20 -1.54 -1.14; Ga 39: -0.77 -2.69 -1.11; In 15: 1.51 -2.47 0.89; O 100: -2.99 -0.19 1.47; In 4: 2.94 0.11 1.91; O 76: -0.44 -3.67 0.48; O 98: -0.09 3.62 -0.88; O 141: -1.23 -1.66 3.12; O 81: 0.56 3.06 2.12; Zn 63: -3.46 1.54 0.74; O 118: -3.43 1.38 -1.23; Zn 71: -0.06 2.80 -2.72", "nuclei": [{"nucleus": "²H of atom 168", "is": "a hydroxyl's H", "neighbours_(and_how_many_O_each_metal_has)": "nearest O at 0.979 and 2.06 Å; its O has Zn at 2.03 Å (4 O), Zn at 2.05 Å (5 O), In at 2.26 Å (5 O)", "C_Q_MHz": {"r²SCAN": 0.252, "LAK": 0.251, "HSE06": 0.254}, "η": {"r²SCAN": 0.02, "LAK": 0.02, "HSE06": 0.02}}, {"nucleus": "¹⁷O of atom 104", "is": "a hydroxyl's O", "neighbours_(and_how_many_O_each_metal_has)": "Zn at 2.03 Å (4 O), Zn at 2.05 Å (5 O), In at 2.26 Å (5 O); H at 0.979 Å", "from_the_defect_Å": 0.98, "in_the_perfect_film": "Zn at 1.93 Å (4 O), Zn at 1.96 Å (5 O), In at 2.12 Å (5 O), Zn at 2.32 Å (5 O)", "moved_from_there_Å": 0.56, "in_the_perfect_film_in_r²SCAN": {"C_Q_MHz": 3.09, "η": 0.87}, "C_Q_MHz": {"r²SCAN": -5.24, "LAK": -5.69, "HSE06": -5.22}, "η": {"r²SCAN": 0.32, "LAK": 0.28, "HSE06": 0.34}}, {"nucleus": "⁶⁷Zn of atom 52", "is": "the most changed metal within 4 Å", "neighbours": "O at 1.98, 2.01, 2.03 and 2.05 Å; nearest metal Zn at 3.14 Å", "from_the_defect_Å": 2.38, "in_the_perfect_film": "O at 1.93, 2.03, 2.04 and 2.11 Å; nearest metal Zn at 3.10 Å", "moved_from_there_Å": 0.19, "in_the_perfect_film_in_r²SCAN": {"C_Q_MHz": 14.7, "η": 0.67}, "C_Q_MHz": {"r²SCAN": -13.6, "LAK": -14.0, "HSE06": -14.2}, "η": {"r²SCAN": 0.48, "LAK": 0.49, "HSE06": 0.46}}], "other_atoms_within_4_Å": {"columns": "the atom (and its neighbours), its distance from the defect in Å, C_Q in MHz in the perfect film in r²SCAN, the same here in r²SCAN, LAK and HSE06, and η here in r²SCAN", "rows": ["O 162 (InGaZn) 2.06 5.05 4.58 4.24 4.80 0.70", "O 127 (In3Zn) 2.24 2.00 2.03 1.97 2.04 0.53", "Zn 66 (5 O) 2.26 19.3 10.0 10.2 9.9 0.71", "Zn 59 (4 O) 2.44 15.4 -16.9 -17.2 -17.7 0.69", "O 155 (In2Zn2) 2.52 3.12 2.90 2.80 2.91 0.35", "In 2 (5 O) 2.53 -103 -160 -160 -169 0.69", "O 133 (In2Zn2) 2.72 -1.66 1.66 -1.65 1.69 0.95", "O 145 (In2Ga) 2.92 4.90 5.05 4.73 5.29 0.03", "Ga 39 (4 O) 3.01 17.2 18.1 18.0 18.8 0.77", "In 15 (6 O) 3.03 93 81 79 84 0.30", "O 100 (In2Zn2) 3.34 3.12 -2.68 -2.56 -2.77 0.95", "In 4 (6 O) 3.51 272 292 290 305 0.59", "O 76 (In2Ga2) 3.72 3.46 3.47 3.26 3.55 0.34", "O 98 (InZn3) 3.72 -3.30 -3.27 -3.18 -3.42 0.57", "O 141 (In2GaZn) 3.75 2.67 2.72 2.56 2.89 0.92", "O 81 (InGaZn2) 3.77 -2.13 -2.23 -2.17 -2.29 0.75", "Zn 63 (4 O, was 5 O) 3.86 -11.0 -15.0 -15.3 -15.7 0.92", "O 118 (In2Zn2) 3.90 2.43 3.30 3.02 3.55 0.33", "Zn 71 (4 O) 3.91 -17.7 -18.4 -18.6 -19.2 0.70"]}, "run_times": ["r²SCAN ground state, with core levels and field gradients, in VASP, 2 runs (168 to 169 atoms): 431 to 611 s each on 16 vCPUs (AMD EPYC, Intel Xeon).", "LAK ground state, with core levels and field gradients, in VASP (169 atoms): 534 s on 16 vCPUs (Intel Xeon).", "HSE06 ground state, with core levels and field gradients, in VASP (169 atoms): 2,938 s on 16 vCPUs (Intel Xeon)."]}